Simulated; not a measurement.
{"formula": "SrPtCuIn5", "space_group": "Imm2", "property": "orbital make-up of the electronic states", "method": {"name": "r²SCAN, with Löwdin's projections of the states", "program": "our DFT code", "known_error": "In our tests on 61 crystals, our DFT code and VASP agreed within 0.05 eV on a centre and 1 point on a share nine times in ten, but another choice of orbitals often changes a share by 10 to 60% of itself, and typically moves a centre by 0.1 eV, or by 0.3 for an early metal's d and 0.7 for a metal's p."}, "notes": ["Our DFT code projects the states on free atoms' orbitals, made orthogonal by Löwdin's method, and our own script averages over energy, so counts and shares are approximate.", "A shell's centre is the mean energy of the middle 80% of its filled states, over all its element's atoms, and its marks are the means around their 10% and 90% points. Its count includes its share of the bonds, so a formally empty shell has one too.", "Energies are from the Fermi level, and states are counted down to −12 eV, or −17 for In 5s and In 5p. A shell may have gaps between its marks, so its centre is a mean and needn't be a level. Weight in a distant band can pull a mark far out, and the centre too.", "Densities of states are of both spins, and are converged to about 5%, except beside narrow peaks and in dips. Those at the Fermi level are averaged over about 0.1 eV, so beside a steep edge they take in its tail.", "The rest of the states lies in shells that aren't named, such as most elements' outer s, or in no orbital, as between the atoms. Most metals' empty p shells aren't projected on, so their neighbours' counts and shares take in part of that weight.", "The empty d shell of Sr is projected on for the shares, and not for the counts.", "The d shell of Sr is wide enough to take in part of the neighbours' states, so its weight at the Fermi level can be too high.", "These states are calculated without spin–orbit coupling, which would split In 5p and Pt 5d."], "values": {"filled_shells": {"Pt 5d": {"electrons_per_atom": 9.1, "centre_eV": -3.52, "lower_mark_eV": -4.9, "upper_mark_eV": -2.0}, "Cu 3d": {"electrons_per_atom": 9.7, "centre_eV": -3.44, "lower_mark_eV": -4.0, "upper_mark_eV": -2.8}, "In 5s": {"electrons_per_atom": 1.2, "centre_eV": -5.77, "lower_mark_eV": -9.1, "upper_mark_eV": -1.7}, "In 5p": {"electrons_per_atom": 2.2, "centre_eV": -3.41, "lower_mark_eV": -7.7, "upper_mark_eV": -0.7}}, "states_at_the_fermi_level_per_eV_per_atom": 0.3, "mean_states_per_eV_per_atom_in_ranges_from_the_fermi_level": {"−1.5 to 0 eV": 0.38, "−0.3 to 0 eV": 0.28, "0 to 0.3 eV": 0.32, "0 to 1.5 eV": 0.3}, "shares_at_the_fermi_level_percent": {"In 5p": 53, "In 5s": 15, "Sr 4d": 11, "Pt 5d": 9, "Cu 3d": 3, "the rest": 8}, "states_at_the_fermi_level_per_eV_per_atom_of_its_element": {"Sr 4d": 0.27, "Pt 5d": 0.21, "Cu 3d": 0.078, "In 5s": 0.071, "In 5p": 0.25}}, "structure": {"cell": {"a": 4.376, "b": 7.964, "c": 10.677}, "sites": [["Sr", "2a", 0, 0, 0], ["Pt", "2b", 0, 0.5, 0.2462], ["Cu", "2b", 0, 0.5, 0.755], ["In", "2b", 0, 0.5, 0.9973], ["In", "4d", 0, 0.1933, 0.3528], ["In", "4d", 0, 0.1968, 0.6591]], "relaxed_in": "r²SCAN", "starting_structure": "a calculated one from the Open Quantum Materials Database"}, "ground_state": {"method": "r²SCAN", "program": "our DFT code", "energy_above_hull_meV_per_atom": 36, "magnetic_order": "none"}, "notes_on_the_results": {"notes": ["Within 1.5 eV of the Fermi level the density of states, per eV and atom and averaged over about 0.1 eV, is highest (0.52) at −1.45 eV. Within 1.5 eV of the Fermi level it is lowest (0.23) at +1.05 eV."]}, "run_times": {"this_property": ["Our DFT code, r²SCAN single point with density of states, 2 runs (8 atoms, 9×9×9 k-mesh, 17×17×17 k-mesh for the density of states): 81 to 84 s each on 16 vCPUs (AMD EPYC).", "Of these, the runs added for the analysis of the shells (methods run: r²SCAN) used 22 vCPU-minutes.", "Of these, the runs added for the analysis of the Fermi level (methods run: r²SCAN) used 22 vCPU-minutes.", "A calculation may also rest on runs that weren't added for it."]}}